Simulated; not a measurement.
{"formula": "EuCmO4", "space_group": "R-3m", "property": "magnetic ground state among collinear orders", "method": {"name": "r²SCAN", "program": "dft", "known_error": "On compounds of Ce, Yb and the actinides in our tests, it told rightly whether a magnet has a net moment or is an antiferromagnet in 29 of 41, and gave moments to 30 of 43 that have no magnetic order."}, "notes": ["The moments are spins alone, and a site's is that within a sphere whose radius is about 0.4 of its atom's shortest bond.", "A label such as O1 counts that element's sites, in the structure's order.", "The values with spin–orbit coupling rest on a further run, with no atom moved and the spins started along c. All the others leave it out.", "The polarisation is averaged over about 0.1 eV.", "Eu's filled 4f levels lie too high, and can add states of one spin at the Fermi level, so the polarisation may be far too large.", "Nearly all the compounds of Cm from which the hull is built are copies of like elements' compounds, so a missing competing phase is likelier than usual.", "r²SCAN puts Eu's filled 4f levels too high, which narrows the gap of a compound of divalent Eu or closes it, and its volume can be 5% too small. It also binds trivalent Eu too weakly, by about 0.6 eV for each Eu atom beyond its usual error, in our test against measurement.", "The fillings of the 5f orbitals in these states weren't compared, so some of the difference between them may not be a coupling of the spins.", "Without a U, r²SCAN can turn an insulating oxide or halide with moments into a metal.", "r²SCAN can choose the wrong magnetic order in a metal."], "caution": "Some of these results are doubtful; see the notes after them.", "values": {"magnetic_order": "ferromagnetic", "kind_of_order_is_decided_in_this_method": true, "net_moment_μB_per_formula_unit": 11.0, "magnetisation_T": 1.62, "site_moments_μB": {"Eu": 5.93, "Cm": 5.55, "O1": -0.3, "O2": -0.3}, "spin_polarisation_at_fermi_level_percent": 100, "whole_band_gap_of_the_insulating_spin_eV": 3.8, "with_spin_orbit": {"sizes_of_spin_moments_μB": {"Eu": 5.9, "Cm": 5.28, "O": 0.27}, "net_spin_moment_μB_per_formula_unit": 10.82}, "without_it_on_the_same_k_points": {"sizes_of_spin_moments_μB": {"Eu": 5.93, "Cm": 5.54, "O": 0.3}, "net_spin_moment_μB_per_formula_unit": 11.0}, "list_of_orders": [{"order": "parallel spins", "energy_meV_per_magnetic_atom": 0}, {"order": "spins opposed in 1/3 of the Cm–Cm pairs at 3.87 Å, 1/3 at 6.50 Å and 1/6 of the Cm–Eu pairs at 3.78 Å", "energy_meV_per_magnetic_atom": 51}, {"order": "spins opposed in none of the Cm–Cm pairs at 3.87 Å, all at 6.50 Å and half of the Cm–Eu pairs at 3.78 Å", "energy_meV_per_magnetic_atom": 61}, {"order": "Cm opposed to Eu (spins opposed in none of the Cm–Cm pairs at 3.87 Å, none at 6.50 Å and all of the Cm–Eu pairs at 3.78 Å)", "energy_meV_per_magnetic_atom": 105}]}, "structure": {"cell": {"a": 3.869, "c": 18.317}, "sites": [["Eu", "3a", 0, 0, 0], ["Cm", "3b", 0, 0, 0.5], ["O", "6c", 0, 0, 0.1297], ["O", "6c", 0, 0, 0.3796]], "relaxed_in": "r²SCAN", "starting_structure": "a guess, made by putting other elements into another crystal's structure, with its cell estimated from like compounds, by learned potentials and a fit to DFT's volumes"}, "ground_state": {"method": "r²SCAN", "program": "dft", "energy_above_hull_meV_per_atom": 28}, "notes_on_the_results": {"notes": ["By their coarse meshes of k-points, the list's energies can be several meV off.", "Its Eu has a moment of about 6 μB, which marks it as trivalent, or nearly so. The real trivalent ion has no moment in its ground state, since its orbital moment, which is left out here, cancels its spin. r²SCAN also puts its one empty majority-spin 4f level at or just above the Fermi level, which closes any real gap or makes it far too narrow.", "This is the lowest state found from 12 collinear starts. The list's distances and energies, per Eu or Cm atom, are from rougher runs with fewer k-points, on the structure relaxed from parallel spins. With the two compared states relaxed and with the full k-points, the best other state of short period (spins opposed in none of the Cm–Cm pairs at 3.87 Å, all at 6.50 Å and half of Cm–Eu at 3.78 Å) lies 57 meV per Eu or Cm atom higher. An order that turns over less often, as with two layers up and two down, or unevenly, as with one spin in four, lies closer to parallel spins, at +40 meV per Eu or Cm atom with the full k-points, but isn't counted as the best other state. The list leaves out further states, from +94 up.", "It is a half-metal, with its gap in the minority spin."]}}